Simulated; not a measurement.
{"subject": "Segregation of W in place of Cu to the coincidence interface of Al-terminated θ-CuAl2(001) with O-terminated α-quartz SiO2(0001)", "series": ["Guests in place of Cu at the coincidence interface of Al-terminated θ-CuAl2(001) with O-terminated α-quartz SiO2(0001), in which the guest changes", "W in place of Cu at the interfaces of CuAl2 (θ phase), in which the other material or the faces that meet changes"], "method": "Plane-wave PAW r²SCAN, at a cutoff of 540 eV, with no spin–orbit coupling, zero-point energy or entropy. The periodic cell has 175 sites and one guest for every 1.08 nm² of the interface, 8.5 Å from its images. Its size is fixed, and its second interface, whose atoms are held, is 12.2 Å away across the CuAl2. The learned potential PET-MAD proposed forms at the interface from 35 starts. r²SCAN relaxed 6 of those forms, mostly the likeliest to be lowest. The perfect crystal, in a cell of 96 sites, was searched likewise. Throughout, the perfect crystal included, the guest replaces one Cu atom. It may prefer another sort of site, which isn't compared here. A guest beside a vacancy wasn't tried, and a large one may lie lower there. Nor was it tried on the sites of the SiO2 or inside that, where it may lie lower. Relaxations ran to 0.015 eV/Å, looser than the program's default, on 4 k-points with a Gaussian smearing of 0.25 eV. Each energy is a single point on 22 k-points, at a smearing of 0.15 eV, with a search for lower electronic states, extrapolated to no smearing. In those the program solves a few k-points and interpolates to the rest, which isn't its default, and the search's trials take a coarser mesh. The other cells' meshes are about as dense. The other methods are such single points on r²SCAN's lowest structures, scaled to their own volume of CuAl2: PBEsol (510 eV, lengths × 1.0011) and RPBE (510 eV, lengths × 1.0199). Neighbours are an element's atoms up to 1.25 times as far as its nearest. A Bader charge is left out where the program warned that the basins are ill-defined. A segregation energy is a form's energy less that of the guest's lowest form in the perfect crystal, so a negative one means that the interface binds it. Whether the guest would dissolve or precipitate isn't tested.", "known_errors": "In our tests on 6 cases at interfaces, twice the area moved the lowest segregation energy by 0.04 eV on average (8% of the mean size, and at most 0.11 eV), and the change in the work of separation by 0.07 eV on average (8% of the mean size, and at most 0.18 eV). Harder searches on other potentials found a form over 0.05 eV lower, in the bulk or at the interface, in none of 20 random cases, and on the faces in 4 of 20. None of those tests had a compound wire or SiO2. ", "lab_check": "Too few measurements could be compared to pass or fail our segregation energies at interfaces. Against the only one, a loosely measured enthalpy at Al's interface with Al₂O₃, r²SCAN bound the guest too weakly, by 57% of the measured size.", "clean_interface": {"method": "r²SCAN", "surface_cells_of_wire_and_partner": [3, 5], "angle_between_their_shortest_lattice_vectors_deg": 15.0, "wire_strain_percent": 0, "partner_principal_strains_percent": [3.5, -0.4], "wire_thickness_A": 12.2, "partner_thickness_A": 10.4, "wire_atoms_in_a_full_layer": 18, "wire_atoms_added_at_the_interface": 0, "wires_outer_layers": [{"atoms": 18, "spacing_from_the_partners_first_layer_A": 1.9}], "pairs_across_the_interface": {"Al-O": {"shortest_A": 1.76, "within_2.24_A": {"pairs_per_nm2": 16.7, "mean_A": 1.89}}, "Al-Si": {"shortest_A": 2.87}, "Cu-O": {"shortest_A": 3.07}, "Cu-Si": {"shortest_A": 4.09}}, "work_of_separation_J_m2": 5.77, "work_of_adhesion_against_a_perfect_face_J_m2": 5.77, "work_of_parting_one_layer_within_the_wire_J_m2": 2.42, "bonds_that_the_partners_bare_face_formed_A": {"O-O": [1.45, 1.6, 1.61, 1.61]}, "partner": "Every layer of it has distorted, by 0.38 to 1.07 Å.", "found_by": "learned potentials' searches over translations and the number of the wire's formula units, with the lowest forms relaxed in r²SCAN. The orientation and termination were chosen, and the interface was kept sharp."}, "in_the_perfect_crystal": [{"form": "in place of Cu", "r²SCAN": {"site_without_the_guest": {"neighbours": "2 Cu at a mean 2.40 Å and 8 Al at a mean 2.56 Å", "Voronoi_volume_A3": 12.1}, "guest_to_neighbours_A": {"Cu": [2.46, 2.47], "Al": [2.61, 2.61, 2.61, 2.61, 2.61, 2.61, 2.62, 2.62]}, "guest_Voronoi_volume_A3": 13.0, "largest_move_of_the_host_A": 0.07, "guest_Bader_charge_e": -3.6}}], "at_the_interface": [{"form": "in place of Cu, 1.9 Å from the plane", "such_places_per_nm2": 0.93, "r²SCAN": {"site_without_the_guest": {"neighbours": "7 Al at a mean 2.59 Å and 1 Cu at a mean 2.58 Å", "Voronoi_volume_A3": 15.6}, "guest_off_that_site_A": 0.31, "guest_to_neighbours_A": {"Al": [2.5, 2.56, 2.6, 2.62, 2.65, 2.66, 2.67, 2.72], "Cu": [2.67]}, "guest_Voronoi_volume_A3": 15.0, "largest_move_of_the_host_A": 0.63, "guest_Bader_charge_e": -3.6, "segregation_energy_eV": -1.2}}, {"form": "in place of Cu, 2.1 Å from the plane", "such_places_per_nm2": 0.93, "r²SCAN": {"site_without_the_guest": {"neighbours": "1 Cu at a mean 2.37 Å, 7 Al at a mean 2.46 Å and 3 O at a mean 3.41 Å", "Voronoi_volume_A3": 12.9}, "guest_off_that_site_A": 0.77, "guest_to_neighbours_A": {"Al": [2.48, 2.52, 2.56, 2.56, 2.64, 2.66, 2.72, 2.83, 3.06], "Cu": [2.64]}, "guest_Voronoi_volume_A3": 14.4, "largest_move_of_the_host_A": 1.04, "guest_Bader_charge_e": -3.71, "segregation_energy_eV": -0.78}}, {"form": "in place of Cu, 1.9 Å from the plane (the roomiest site)", "such_places_per_nm2": 0.93, "r²SCAN": {"site_without_the_guest": {"neighbours": "8 Al at a mean 2.65 Å, 1 Cu at a mean 2.55 Å and 3 O at a mean 3.52 Å", "Voronoi_volume_A3": 15.7}, "guest_to_neighbours_A": {"Al": [2.59, 2.63, 2.64, 2.64, 2.69, 2.71, 2.72, 2.77], "Cu": [2.69], "O": [3.51, 3.63, 3.89, 4.11, 4.15, 4.21, 4.25]}, "guest_Voronoi_volume_A3": 16.4, "largest_move_of_the_host_A": 0.37, "segregation_energy_eV": -0.72}}, {"form": "in place of Cu, 2.1 Å from the plane", "such_places_per_nm2": 0.93, "r²SCAN": {"site_without_the_guest": {"neighbours": "7 Al at a mean 2.58 Å, 1 Cu at a mean 2.49 Å and 4 O at a mean 3.64 Å", "Voronoi_volume_A3": 15.2}, "guest_to_neighbours_A": {"Al": [2.45, 2.5, 2.61, 2.63, 2.67, 2.72, 2.74, 2.78], "Cu": [2.64]}, "guest_Voronoi_volume_A3": 15.2, "largest_move_of_the_host_A": 0.8, "guest_Bader_charge_e": -3.48, "segregation_energy_eV": -0.58}}, {"form": "in place of Cu, 2.2 Å from the plane", "such_places_per_nm2": 0.93, "r²SCAN": {"site_without_the_guest": {"neighbours": "8 Al at a mean 2.51 Å, 1 Cu at a mean 2.43 Å and 3 O at a mean 3.39 Å", "Voronoi_volume_A3": 12.6}, "guest_to_neighbours_A": {"Al": [2.45, 2.51, 2.54, 2.57, 2.57, 2.57, 2.68, 2.71], "Cu": [2.55]}, "guest_Voronoi_volume_A3": 13.6, "largest_move_of_the_host_A": 0.45, "guest_Bader_charge_e": -4.37, "segregation_energy_eV": -0.21}}, {"form": "in place of Cu, 2.8 Å from the plane (the tightest site)", "such_places_per_nm2": 0.93, "r²SCAN": {"site_without_the_guest": {"neighbours": "1 Cu at a mean 2.30 Å, 8 Al at a mean 2.48 Å and 2 O at a mean 3.10 Å", "Voronoi_volume_A3": 11.6}, "guest_off_that_site_A": 1.22, "guest_to_neighbours_A": {"Al": [2.45, 2.58, 2.61, 2.76, 2.79, 2.9, 2.93, 2.95, 2.98], "Cu": [2.5, 3.1, 3.12]}, "guest_Voronoi_volume_A3": 15.6, "largest_move_of_the_host_A": 1.88, "segregation_energy_eV": 0.16}}], "lowest_form": {"segregation_energy_eV": {"r²SCAN": -1.2, "PBEsol": -1.1, "RPBE": -0.98}, "agreement": "The methods agree on the sign. In r²SCAN, PBEsol and RPBE the interface binds the guest. They span 0.22 eV, or 18% of the largest."}, "cohesion": {"method": "The cell is parted between its two materials by 13 Å of vacuum, with a dipole correction, and relaxed. The change in the work of separation is the guest's energy on the faces less that in its lowest form at the interface (Rice and Wang's measure), so a positive one strengthens it and a negative one embrittles it. This is ideal brittle parting, with no plasticity, and it matters only as far as the guest gathers there. r²SCAN relaxed 2 of the potential's forms on the faces. The two materials stay joined at the cell's second interface.", "lab_check": "This sort missed its lab check, of the sign of a guest's effect on adhesion. With the guest in the lowest form that counted on either face, r²SCAN (in some cases r²SCAN+rVV10) had the right sign in 12 of 13 cases where it lowers a measured adhesion, and in 6 of 11 where it raises one (3 of 11 before we found values on oxides' faces unsound, and stopped counting them). With the guest kept on the wire's face those were 9 of 13 and 9 of 11. Most of the measurements are loose, and a bare face can be far more reactive than a real one.", "doubts": ["The bare oxygen-rich face is far more reactive than a real one, and the lowest way of pairing its oxygens wasn't searched for.", "Some of these results are doubtful; see the notes after them."], "with_the_guest_on_the_face_of_the_wire": {"form": "in place of Cu, 0.8 Å beneath the outermost plane of the face of CuAl2, though open to the vacuum", "r²SCAN": {"site_without_the_guest": {"neighbours": "1 Cu at a mean 2.47 Å and 8 Al at a mean 2.55 Å", "Voronoi_volume_A3": 14.1}, "guest_to_neighbours_A": {"Al": [2.54, 2.55, 2.57, 2.59, 2.64, 2.65, 2.67, 2.67], "Cu": [2.64]}, "largest_move_of_the_host_A": 0.55, "guest_Bader_charge_e": -3.68, "change_in_work_function_eV": 0.12}, "at_this_coverage": {"r²SCAN": {"J_m2": 0.11, "percent_of_the_clean_work": 1.9}}}, "with_the_guest_on_the_face_of_the_other_material": "No value is given. That parting may be the easier one.", "notes_on_the_results": {"doubts": ["In r²SCAN, PBEsol and RPBE, on the faces, the cell without the guest is magnetic, and the guest can change its moments.", "The clean CuAl2 parts more easily within itself, so this isn't where the joint would break, and its own atoms may also gain by staying on the other face.", "So its faces are metastable, and the value of a guest that disturbs them is unsure by up to about 2.6 eV."]}}, "structure": {"about": "The lowest form at the interface, relaxed in r²SCAN, in Å, from the guest outwards. The interface is normal to z.", "cell": [[6.001, 6.001, 0.0], [-12.001, 6.001, 0.0], [0.117, 0.661, 22.618]], "atoms": "W 0.00 0.00 0.00; Al 1.66 1.49 1.14; Al -1.96 -1.31 1.00; Al -1.55 1.38 1.57; Al 1.85 -0.98 -1.57; Al 1.75 -1.47 1.34; Al 0.73 2.10 -1.46; Cu -0.22 0.06 -2.66; Al -2.11 1.11 -1.19; Al -1.17 -1.91 -1.53; O -1.55 -2.78 2.24; O 1.01 -2.88 2.42; O -0.41 -1.05 3.86; O -1.15 3.08 2.37; O 1.37 3.05 2.28; O -2.52 1.01 3.04; Cu 2.69 -3.06 -0.38; Cu 2.86 3.00 -0.48; Si -0.33 -2.55 3.30; Al 3.77 1.03 -1.66; Al -4.13 0.81 0.71; Al 0.74 -3.86 -1.67; O 0.30 1.52 4.07; Al 1.83 0.96 -3.84; O 3.31 -1.54 2.39; Si 0.15 2.95 3.35; Al -1.26 2.05 -3.77; Al -1.36 3.99 -1.52; Al 0.77 -1.95 -3.97; Al -4.09 -0.82 -1.72; Al -2.31 -0.87 -3.91; Al 1.34 -4.29 1.19; Cu -3.43 3.16 0.02; Al 4.30 1.81 1.00; Si 0.01 0.14 4.87; Al -1.69 4.41 1.20; Cu 2.80 -2.98 -2.77; Al -4.57 -1.74 0.86; Cu -0.29 0.03 -5.06; Cu -3.36 2.97 -2.51; Cu -3.23 -2.94 -2.78; Al 4.69 -1.84 -1.41; Al 4.43 -2.55 1.19; Al 3.70 -0.93 -3.93; Si -3.98 1.24 3.62; Al 0.68 3.95 -3.87; Al -1.17 -3.82 -3.95; O -5.04 1.04 2.39; O 1.36 -0.37 5.59; O -0.35 -3.56 4.56; Si 4.53 -1.18 3.43; Cu 5.81 0.34 -0.22; Al -4.29 0.99 -3.89; O 4.32 0.29 4.06; Al -5.45 2.04 -1.37; O 0.13 4.16 4.39; O -1.15 0.44 5.95; Cu -6.16 -0.27 -0.30; Cu 5.78 0.06 -2.70; O 5.75 -1.50 2.38; Al 0.87 1.91 -6.08; O -4.29 0.22 4.82; Al 3.77 -5.07 -1.49; Cu 2.77 -2.92 -5.17; O -4.27 2.73 4.20; Al 1.81 -5.00 -3.93; Cu -3.28 3.01 -4.96; Al -1.37 -1.88 -6.32; Cu -3.23 -2.93 -5.15; Al -2.29 1.04 -6.28; Al -2.35 5.09 -3.86; Al 1.62 -1.00 -6.55; Cu -6.27 -0.01 -2.73; O 3.33 -4.44 4.20; Al -6.68 1.13 1.59; O 4.70 -2.24 4.63; O -2.36 2.83 5.99; Si 1.85 -1.46 6.69; O 2.58 -2.74 6.03; Al -1.17 3.83 -5.99; Al 0.66 -3.80 -6.14; Si 4.88 1.23 5.28; Si -1.84 1.57 6.88; Al 3.63 1.06 -6.28; Al 7.14 -1.12 1.28; Al 4.79 -3.97 -3.94; Si -3.57 3.66 5.30; O -3.07 5.00 4.53; Si 3.86 -3.43 5.35; Si 3.07 -5.83 3.45; O 3.71 1.84 6.21; O -3.88 -2.07 6.04; Al -4.22 -0.93 -6.11; Si -5.00 -1.05 5.50; Cu -0.36 0.11 -7.63; Cu 5.68 0.09 -5.12; O 0.57 -2.11 7.40; Al 6.62 -2.05 -3.76; Al 7.74 -0.87 -1.44; O -7.67 -0.19 2.47; Al 4.71 -1.87 -6.42; O 7.82 0.32 2.39; O 2.86 -0.66 7.65; Si 2.94 2.99 7.06; O -0.75 2.16 7.91; Cu -6.33 0.05 -5.26; O -3.05 0.83 7.66; O -2.01 -2.08 7.86; Al -5.39 2.20 -6.17; O 5.91 0.34 6.12; Cu 0.10 -2.52 -8.15; Al -0.32 2.61 -8.16; Cu 1.83 1.17 -8.33; O 1.87 2.32 8.08; Cu 2.70 -3.06 -7.67; Cu -3.30 3.04 -7.44; Al 3.58 -5.02 -6.25; Si -0.55 -2.00 8.55; O -4.62 4.12 6.43; O -6.00 -0.55 6.65; Si 0.47 2.59 8.84; O -0.23 -0.58 9.28; Al -4.04 0.32 -8.39; Al 3.65 -0.47 -8.58; Cu -2.13 1.47 -9.03; Cu -1.97 -3.68 -8.53; Cu 5.77 0.40 -7.58; Al -1.71 -1.13 -9.31; Si 4.05 -0.94 8.72; O 5.34 -1.52 7.93; Si 6.53 -0.73 7.16; O -7.22 1.78 6.40; Al 7.66 -1.03 -6.05; Si -4.00 1.17 8.93; Si -6.66 0.69 7.46; Cu -6.03 -0.96 -7.97; Al 1.69 -1.83 -9.76; O -0.42 -3.19 9.60; O -5.52 1.38 8.39; O 0.35 4.11 9.33; Al -4.09 -2.42 -9.13; O -3.30 2.47 9.57; O 0.43 1.75 10.27; O 4.58 0.40 9.40; O 3.43 -1.96 9.78; Si -0.01 0.18 10.69; Al 0.53 -4.40 -9.74; Al 4.46 -2.98 -9.35; O -4.03 -0.01 10.04; Al -4.92 2.90 -9.20; Al -1.53 4.34 -9.93; O 7.50 0.13 8.11; Al 1.80 1.29 -10.83; O -1.37 -0.69 -10.99; O 1.28 -0.64 -11.08; O 2.69 -4.45 9.97; Cu 5.85 -0.99 -9.58; O -2.15 2.88 -10.84; O -7.87 0.11 8.33; O 1.45 3.21 -10.92; O 1.69 -3.38 -10.86; Si 4.81 1.64 10.42; O 3.38 2.09 10.92; Cu -5.92 0.71 -9.98; Cu -7.90 0.63 -8.58; Si 3.10 -3.15 10.81; Al 8.09 -0.61 -8.57; Si -5.11 -1.07 10.63; O -3.46 4.97 10.19; Si -3.35 3.49 10.83; O -4.74 2.39 -10.91; O 4.23 -3.98 -10.82; O 5.72 0.62 -11.00; Si 8.73 0.18 9.15; O -6.43 -0.96 -11.22"}, "run_times": ["relaxations with the learned potential PET-MAD, which propose the guest's sites, 3 runs (96 to 175 atoms): 86 to 508 s each on 16 vCPUs (AMD EPYC).", "r²SCAN relaxation, 7 runs (96 to 175 atoms): 90 to 528 s each on 8 vCPUs (AMD EPYC, Intel Xeon).", "r²SCAN single point, with a search for lower electronic states, in the DFT code (96 atoms): 303 s on 8 vCPUs (AMD EPYC).", "r²SCAN single point, with a search for lower electronic states, in the DFT code (96 atoms): 811 s on 16 vCPUs (Intel Xeon).", "PBEsol stresses of the perfect crystal, for its lattice, in the DFT code (6 atoms): 51 s on 16 vCPUs (AMD EPYC).", "PBEsol single point, with a search for lower electronic states, in the DFT code, 2 runs (96 atoms): 140 to 374 s each on 8 vCPUs (AMD EPYC, Intel Xeon).", "RPBE stresses of the perfect crystal, for its lattice, in the DFT code (6 atoms): 49 s on 16 vCPUs (AMD EPYC).", "RPBE single point, with a search for lower electronic states, in the DFT code, 2 runs (96 atoms): 136 to 1,000 s each on 8 vCPUs (AMD EPYC, Intel Xeon).", "r²SCAN relaxation, 6 runs (175 atoms): 492 to 1,458 s each on 16 vCPUs (AMD EPYC, Intel Xeon).", "r²SCAN single point, with a search for lower electronic states, in the DFT code, 9 runs (175 atoms): 34 to 118 s each on one H100.", "PBEsol single point, with a search for lower electronic states, in the DFT code, 2 runs (175 atoms): 23 to 63 s each on one H100.", "PBEsol single point, with a search for lower electronic states, in the DFT code, 2 runs (175 atoms): 20 to 58 s each on one H200.", "RPBE single point, with a search for lower electronic states, in the DFT code, 3 runs (175 atoms): 29 to 64 s each on one H100.", "r²SCAN relaxation (175 atoms): 36 s on one H200.", "r²SCAN relaxation, 4 runs (175 atoms): 32 to 48 s each on one H100.", "RPBE single point, with a search for lower electronic states, in the DFT code (175 atoms): 57 s on one H200."]}